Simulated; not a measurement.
{"formula": "La2Rh4GeSb3", "space_group": "P-4m2", "property": "plasma frequency and Fermi velocity", "method": {"name": "r²SCAN", "program": "The DFT code and BoltzTraP2 26.3.1", "known_error": "In our tests on 28 metals, its plasma frequencies missed the measured ones by 13% in the median and were mostly too high, most of all in the magnets Fe and FeSn, at 1.7 and 2.6 times the measured."}, "notes": ["BoltzTraP2 interpolated the bands from 654 irreducible k-points. The sums over the Fermi surface are at 300 K, without spin–orbit coupling. The plasma frequency is Drude's, unscreened. All electrons are taken to have one mean free path λ, which isn't calculated. Correlations that make electrons heavier are left out.", "These are the figures of the magnetic order that is given, and can change much with that order.", "The remaining notes are on the crystal's structure and ground state.", "The magnetic orders were compared without spin–orbit coupling, which is strong on Rh, and can change which is lowest."], "caution": "The crystal's structure or ground state is in some doubt; see the notes after the results.", "values": {"plasma_frequency_eV": 3.66, "rms_fermi_velocity_1e5_m_per_s": 4.61, "resistivity_times_mean_free_path_1e-16_ohm_m2": 17.7, "lowest_plasma_frequency_eV": 2.12, "highest_plasma_frequency_eV": 4.22, "resistivity_times_mean_free_path_along_best_axis_1e-16_ohm_m2": 13.4, "resistivity_times_mean_free_path_along_worst_axis_1e-16_ohm_m2": 49.2, "spin_polarisation_of_current_percent": 11}, "structure": {"cell": {"a": 4.486, "c": 10.439}, "sites": [["La", "2g", 0, 0.5, 0.2578], ["Rh", "1a", 0, 0, 0], ["Rh", "1b", 0.5, 0.5, 0], ["Rh", "2g", 0, 0.5, 0.6172], ["Ge", "1c", 0.5, 0.5, 0.5], ["Sb", "1d", 0, 0, 0.5], ["Sb", "2g", 0, 0.5, 0.8659]], "relaxed_in": "r²SCAN", "starting_structure": "a calculated one from the Alexandria database"}, "ground_state": {"method": "r²SCAN", "program": "dft", "energy_above_hull_meV_per_atom": 13, "magnetic_order": "ferromagnetic", "kind_of_order_is_decided_in_this_method": false}, "notes_on_the_results": {"notes": ["The plasma frequency is 4.22 eV in the ab plane and 2.12 along c, with a root mean square of 3.66.", "The resistivity times λ is 13.4 × 10⁻¹⁶ Ω m² in the ab plane and 49.2 along c, with a harmonic mean of 17.7.", "The mean plasma frequency is 2.73 eV for the majority spin and 2.44 eV for the minority spin, which add in squares. In these sums the two spins have 0.29 and 0.22 states per eV and atom, with root-mean-square velocities of 4.54 and 4.70 × 10⁵ m/s. With one relaxation time, the current's spin polarisation is 11%, in favour of the majority spin.", "The remaining notes are on the crystal's structure and ground state.", "The magnetic order is undecided, since the lowest states are too close to rank with confidence. DFT often gives a metal weak moments that the real one lacks, so this one's may not be real."]}, "run_times": {"this_property": ["r²SCAN single point with band energies, 7 runs (10 atoms, 512 k-points, spin-polarised): from 25 s (bands at 50 k-points) to 1.8 min (bands at 320 k-points) on 16 vCPUs (AMD EPYC), summing to 7.8 min.", "BoltzTraP2, band interpolation and Boltzmann transport, 4 runs (10 atoms, 14 bands): from 4 s (50 irreducible k-points) to 9 s (654 irreducible k-points) on 4 vCPUs (AMD EPYC), summing to 26 s.", "Together these used 2.1 vCPU-hours."]}}